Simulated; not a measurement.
{"pair": "Nb–Te", "atomic_numbers": [41, 52], "series": ["Short-range repulsion between Nb and another atom", "Short-range repulsion between Te and another atom"], "about": "The energy of two neutral atoms as they're pushed together, over that of the separate atoms in the same method. It sets how an ion scatters and slows in plasma etching, sputtering and implantation. Each value is that of the lowest electronic state found with the nuclei at rest. A real collision can be too fast to stay in that state, and can eject electrons, and in a solid the neighbours change the last few eV.", "method": "All-electron calculations in PySCF, spin-unrestricted, with scalar relativity (spin-free X2C), Gaussian nuclei, density fitting and no spin–orbit coupling. The basis is Dyall's uncontracted all-electron triple-zeta one, to which we added even-tempered diffuse functions, and d and f functions in its gaps. It has no counterpoise correction. Of the functionals, r²SCAN is the main one, and only ωB97M-V has a term for dispersion.", "search": "At each distance r²SCAN searched the spins and the numbers of filled σ, π, δ and φ orbitals, in the like double-zeta basis, with real orbitals and the symmetry C2v. It moved one electron at a time, tried the neighbouring distances' configurations and orbitals, and tried opposite spins on the two atoms. The other methods ranked up to twelve of its configurations within 2 eV of its lowest, in that basis. Its own lowest few and each of theirs were then run in the triple-zeta basis, where each method gives its lowest. They all start from r²SCAN's orbitals, so they can miss a state that it puts higher or lacks, as where Hartree–Fock would part the two spins further, or slide into another of the same symmetry. No solution's stability was tested, so one may be a saddle point, and too high. For each free atom, up to eight within 2 eV were run in every method. A d-block atom was also run from every high-spin filling of its s and d orbitals, and of their hybrids. Under about 100 eV, Hartree–Fock then made a like search of its own for the pair, and gives the lower of its two results. MP2 and CCSD(T) weren't run on that search's states.", "correlated_methods": "CCSD(T) is unrestricted MP2 in the triple-zeta basis, plus the difference between CCSD(T) and MP2 in the double-zeta one, without its highest empty orbitals. For the pair it's the lowest over the configurations that are lowest in r²SCAN, ωB97M-V or MP2. A run with an amplitude over 0.6 has broken down, and isn't counted, for the pair or for an atom. CCSD(T) also needs the same Hartree–Fock determinant in both bases. So under 100 eV it isn't given where a jump in the difference between their MP2 correlation energies suggests otherwise, as at about 0.2% of points. MP2 and CCSD(T) correlate the outer 29 of the 93 electrons, and are given only at distances where a gap still lies between those and the rest. In MP2 tests of four heavy pairs that freeze shallow shells, that raised the repulsion by up to 4% at 20 to 110 eV, and by up to 16% at a few eV.", "formulas": "ZBL, Kr–C and Molière aren't calculations of this pair. They're the general screened Coulomb formulas that simulators of sputtering and implantation use, with the last two on Firsov's screening length, as in SDTrimSP's manual (Mutzke et al., report IPP 2019-02).", "numerical_checks": "A sample of 89 pairs was searched again, about twice as widely. Atoms with open d shells are the hardest to search, and there is one such atom in 39 of those pairs, and two in 14. Of the sample's 1845 distances, the second search was over 0.05 eV lower at 5 (at worst by 0.08 eV, for Mg–La at 2.2 Å, or 4% of its energy of 2.11 eV), and the first at 4 (at worst by 0.12 eV, for Br–Zr at 2 Å, or 7.1% of its energy of -1.67 eV). At 24 test geometries of 12 pairs, a much finer grid, exact integrals on the same density, and dropping fewer nearly dependent functions each moved r²SCAN's repulsion by at most 0.004 eV, and at most 0.7%.", "lab_check": "This sort of pair hasn't been checked against measurements, which we have only for pairs of noble gases. Pairs of noble gases missed our check against 26 curves of 14 pairs, which were fitted to the scattering of fast beams between 1954 and 1974, and mostly come from one review (Leonas, Sov. Phys. Usp. 15, 266 (1973)). At the middles of those curves, from 0.4 to 78 eV, r²SCAN's closest approach is off by a mean 5.4% (the mark was 5%, the signed mean is +3.7% and the worst 13%), CCSD(T)'s by 5.4% and the ZBL formula's by 9.7%. In its changes between pairs, of a mean 0.61 Å, r²SCAN is off by 21% (the mark was a third), with the right sign in 219 of the 222 over 0.1 Å.", "free_atoms_in_r²SCAN": {"Nb": {"spin": 5, "highest_filled_level_eV": -3.62}, "Te": {"spin": 2, "highest_filled_level_eV": -5.5}}, "energies_eV": [{"distance_Å": 0.35, "r²SCAN": 8358.5, "LDA": 8333.6, "PBE0": 8353.3, "ωB97M-V": 8358.4, "Hartree–Fock": 8377.3, "MP2": 8369.1, "CCSD(T)": 8371.0, "ZBL": 8428.3, "Kr–C": 7892.5, "Molière": 8845.1}, {"distance_Å": 0.4, "r²SCAN": 5733.7, "LDA": 5712.4, "PBE0": 5729.5, "ωB97M-V": 5733.3, "Hartree–Fock": 5750.1, "MP2": 5741.1, "CCSD(T)": 5742.6, "ZBL": 5826.8, "Kr–C": 5427.5, "Molière": 6358.7}, {"distance_Å": 0.45, "r²SCAN": 4110.0, "LDA": 4091.8, "PBE0": 4106.9, "ωB97M-V": 4109.9, "Hartree–Fock": 4126.1, "MP2": 4117.2, "CCSD(T)": 4118.4, "ZBL": 4141.5, "Kr–C": 3831.4, "Molière": 4670.8}, {"distance_Å": 0.5, "r²SCAN": 3055.0, "LDA": 3041.1, "PBE0": 3052.8, "ωB97M-V": 3055.7, "Hartree–Fock": 3067.6, "MP2": 3061.1, "CCSD(T)": 3062.4, "ZBL": 3010.6, "Kr–C": 2764.0, "Molière": 3485.7}, {"distance_Å": 0.6, "r²SCAN": 1763.6, "LDA": 1751.4, "PBE0": 1761.7, "ωB97M-V": 1763.9, "Hartree–Fock": 1777.2, "MP2": 1766.5, "CCSD(T)": 1768.5, "ZBL": 1676.5, "Kr–C": 1515.2, "Molière": 2007.5}, {"distance_Å": 0.7, "r²SCAN": 1028.2, "LDA": 1018.6, "PBE0": 1026.6, "ωB97M-V": 1028.4, "Hartree–Fock": 1039.0, "MP2": 1029.5, "CCSD(T)": 1031.3, "ZBL": 984.0, "Kr–C": 875.9, "Molière": 1192.7}, {"distance_Å": 0.8, "r²SCAN": 613.8, "LDA": 606.5, "PBE0": 612.7, "ωB97M-V": 614.0, "Hartree–Fock": 622.1, "MP2": 614.0, "CCSD(T)": 615.6, "ZBL": 600.6, "Kr–C": 526.2, "Molière": 724.0}, {"distance_Å": 0.9, "r²SCAN": 386.1, "LDA": 380.2, "PBE0": 385.2, "ωB97M-V": 386.2, "Hartree–Fock": 393.0, "MP2": 385.6, "CCSD(T)": 387.1, "ZBL": 378.1, "Kr–C": 325.2, "Molière": 446.7}, {"distance_Å": 1.0, "r²SCAN": 253.4, "LDA": 248.3, "PBE0": 252.7, "ωB97M-V": 253.4, "Hartree–Fock": 259.8, "MP2": 252.5, "CCSD(T)": 254.0, "ZBL": 244.2, "Kr–C": 205.3, "Molière": 279.0}, {"distance_Å": 1.1, "r²SCAN": 170.1, "LDA": 165.4, "PBE0": 169.4, "ωB97M-V": 170.0, "Hartree–Fock": 176.4, "MP2": 169.0, "CCSD(T)": 170.5, "ZBL": 161.2, "Kr–C": 131.6, "Molière": 176.1}, {"distance_Å": 1.2, "r²SCAN": 115.1, "LDA": 110.7, "PBE0": 114.4, "ωB97M-V": 114.8, "Hartree–Fock": 121.3, "MP2": 113.7, "CCSD(T)": 115.2, "ZBL": 108.6, "Kr–C": 85.4, "Molière": 112.0}, {"distance_Å": 1.3, "r²SCAN": 78.21, "LDA": 74.24, "PBE0": 77.69, "ωB97M-V": 77.95, "Hartree–Fock": 83.26, "MP2": 76.66, "CCSD(T)": 78.09, "ZBL": 74.51, "Kr–C": 55.95, "Molière": 71.78}, {"distance_Å": 1.4, "r²SCAN": 52.78, "LDA": 49.62, "PBE0": 52.61, "ωB97M-V": 52.97, "Hartree–Fock": 57.15, "MP2": 51.63, "CCSD(T)": 52.78, "ZBL": 51.96, "Kr–C": 36.93, "Molière": 46.27}, {"distance_Å": 1.5, "r²SCAN": 34.84, "LDA": 31.96, "PBE0": 34.58, "ωB97M-V": 34.86, "Hartree–Fock": 38.81, "MP2": 33.69, "CCSD(T)": 34.62, "ZBL": 36.79, "Kr–C": 24.53, "Molière": 29.97}, {"distance_Å": 1.6, "r²SCAN": 22.15, "LDA": 19.68, "PBE0": 22.0, "ωB97M-V": 22.38, "Hartree–Fock": 26.42, "MP2": 21.15, "CCSD(T)": 22.08, "ZBL": 26.4, "Kr–C": 16.37, "Molière": 19.51}, {"distance_Å": 1.8, "r²SCAN": 7.159, "LDA": 5.109, "PBE0": 7.078, "ωB97M-V": 7.391, "Hartree–Fock": 10.97, "MP2": 6.182, "CCSD(T)": 6.987, "ZBL": 14.09, "Kr–C": 7.389, "Molière": 8.354}, {"distance_Å": 2.0, "r²SCAN": 0.184, "LDA": -1.552, "PBE0": 0.159, "ωB97M-V": 0.412, "Hartree–Fock": 3.494, "MP2": -0.541, "CCSD(T)": -0.017, "ZBL": 7.824, "Kr–C": 3.378, "Molière": 3.623}, {"distance_Å": 2.2, "r²SCAN": -2.791, "LDA": -4.287, "PBE0": -2.761, "ωB97M-V": -2.524, "Hartree–Fock": 0.151, "MP2": -3.243, "CCSD(T)": -2.969, "ZBL": 4.477, "Kr–C": 1.561, "Molière": 1.587}, {"distance_Å": 2.4, "r²SCAN": -3.759, "LDA": -5.076, "PBE0": -3.678, "ωB97M-V": -3.419, "Hartree–Fock": -1.064, "MP2": -3.954, "CCSD(T)": -3.888, "ZBL": 2.622, "Kr–C": 0.727, "Molière": 0.701}], "closest_approach": {"about": "The turning point of a head-on collision with that energy in the centre-of-mass frame, by interpolating each method's energies.", "values": [{"energy_eV": 1, "distance_Å": {"r²SCAN": 1.965, "LDA": 1.902, "PBE0": 1.964, "ωB97M-V": 1.974, "Hartree–Fock": 2.128, "MP2": 1.935, "CCSD(T)": 1.957, "ZBL": 2.777, "Kr–C": 2.316, "Molière": 2.313}, "formulas'_errors_in_%_of_r²SCAN's_distance": {"ZBL": 41.3, "Kr–C": 17.9, "Molière": 17.7}, "of_the_methods_but_Hartree–Fock": {"spread_in_%_of_r²SCAN's_distance": 3.7, "against_ZBL": "all stop the atoms closer together"}}, {"energy_eV": 3, "distance_Å": {"r²SCAN": 1.899, "LDA": 1.848, "PBE0": 1.897, "ωB97M-V": 1.905, "Hartree–Fock": 2.021, "MP2": 1.874, "CCSD(T)": 1.893, "ZBL": 2.349, "Kr–C": 2.031, "Molière": 2.045}, "formulas'_errors_in_%_of_r²SCAN's_distance": {"ZBL": 23.7, "Kr–C": 6.9, "Molière": 7.7}, "of_the_methods_but_Hartree–Fock": {"spread_in_%_of_r²SCAN's_distance": 3.0, "against_ZBL": "all stop the atoms closer together"}}, {"energy_eV": 10, "distance_Å": {"r²SCAN": 1.748, "LDA": 1.714, "PBE0": 1.747, "ωB97M-V": 1.752, "Hartree–Fock": 1.819, "MP2": 1.732, "CCSD(T)": 1.746, "ZBL": 1.915, "Kr–C": 1.723, "Molière": 1.757}, "formulas'_errors_in_%_of_r²SCAN's_distance": {"ZBL": 9.6, "Kr–C": -1.4, "Molière": 0.5}, "of_the_methods_but_Hartree–Fock": {"spread_in_%_of_r²SCAN's_distance": 2.2, "against_ZBL": "all stop the atoms closer together"}}, {"energy_eV": 30, "distance_Å": {"r²SCAN": 1.534, "LDA": 1.514, "PBE0": 1.532, "ωB97M-V": 1.535, "Hartree–Fock": 1.568, "MP2": 1.526, "CCSD(T)": 1.533, "ZBL": 1.561, "Kr–C": 1.451, "Molière": 1.5}, "formulas'_errors_in_%_of_r²SCAN's_distance": {"ZBL": 1.8, "Kr–C": -5.4, "Molière": -2.2}, "of_the_methods_but_Hartree–Fock": {"spread_in_%_of_r²SCAN's_distance": 1.4, "against_ZBL": "all stop the atoms closer together"}}, {"energy_eV": 100, "distance_Å": {"r²SCAN": 1.236, "LDA": 1.225, "PBE0": 1.235, "ωB97M-V": 1.236, "Hartree–Fock": 1.251, "MP2": 1.233, "CCSD(T)": 1.236, "ZBL": 1.222, "Kr–C": 1.163, "Molière": 1.225}, "formulas'_errors_in_%_of_r²SCAN's_distance": {"ZBL": -1.2, "Kr–C": -5.9, "Molière": -0.9}, "of_the_methods_but_Hartree–Fock": {"spread_in_%_of_r²SCAN's_distance": 0.9, "against_ZBL": "all stop the atoms farther apart"}}, {"energy_eV": 300, "distance_Å": {"r²SCAN": 0.959, "LDA": 0.955, "PBE0": 0.958, "ωB97M-V": 0.959, "Hartree–Fock": 0.964, "MP2": 0.958, "CCSD(T)": 0.96, "ZBL": 0.952, "Kr–C": 0.917, "Molière": 0.984}, "formulas'_errors_in_%_of_r²SCAN's_distance": {"ZBL": -0.7, "Kr–C": -4.4, "Molière": 2.6}, "of_the_methods_but_Hartree–Fock": {"spread_in_%_of_r²SCAN's_distance": 0.5, "against_ZBL": "all stop the atoms farther apart"}}, {"energy_eV": 1000, "distance_Å": {"r²SCAN": 0.705, "LDA": 0.703, "PBE0": 0.705, "ωB97M-V": 0.705, "Hartree–Fock": 0.707, "MP2": 0.706, "CCSD(T)": 0.706, "ZBL": 0.697, "Kr–C": 0.675, "Molière": 0.735}, "formulas'_errors_in_%_of_r²SCAN's_distance": {"ZBL": -1.2, "Kr–C": -4.3, "Molière": 4.2}, "of_the_methods_but_Hartree–Fock": {"spread_in_%_of_r²SCAN's_distance": 0.3, "against_ZBL": "all stop the atoms farther apart"}}, {"energy_eV": 3000, "distance_Å": {"r²SCAN": 0.503, "LDA": 0.502, "PBE0": 0.503, "ωB97M-V": 0.503, "Hartree–Fock": 0.504, "MP2": 0.503, "CCSD(T)": 0.504, "ZBL": 0.501, "Kr–C": 0.4872, "Molière": 0.527}, "formulas'_errors_in_%_of_r²SCAN's_distance": {"ZBL": -0.5, "Kr–C": -3.2, "Molière": 4.6}, "of_the_methods_but_Hartree–Fock": {"spread_in_%_of_r²SCAN's_distance": 0.2, "against_ZBL": "all stop the atoms farther apart"}}]}, "momentum_transfer_cross_section": {"about": "The classical scattering integral of 1 − cos θ over the impact area, at that energy in the centre-of-mass frame, by our own quadrature. A calculated curve counts only where it's positive, so the pair's attraction is left out. The nuclear stopping is the energy that the moving atom loses to one at rest, integrated over the impact area, and so is that area times half its loss in a head-on collision. It's for the elements' mean masses, and leaves out electronic stopping.", "values": [{"energy_eV": 100, "area_Å²": {"r²SCAN": 5.6, "LDA": 5.49, "PBE0": 5.59, "ωB97M-V": 5.6, "Hartree–Fock": 5.73, "MP2": 5.56, "CCSD(T)": 5.6, "ZBL": 5.42, "Kr–C": 4.86, "Molière": 5.32}, "formulas'_errors_in_%_of_r²SCAN's_area": {"ZBL": -3.2, "Kr–C": -13.2, "Molière": -5.0}, "nuclear_stopping": {"Nb on Te": {"energy_in_the_laboratory_eV": 173, "eV_Å²": {"r²SCAN": 472.0, "ZBL": 457.0}}, "Te on Nb": {"energy_in_the_laboratory_eV": 237, "eV_Å²": {"r²SCAN": 648.0, "ZBL": 628.0}}}}, {"energy_eV": 300, "area_Å²": {"r²SCAN": 3.48, "LDA": 3.44, "PBE0": 3.48, "ωB97M-V": 3.48, "Hartree–Fock": 3.53, "MP2": 3.47, "CCSD(T)": 3.49, "ZBL": 3.36, "Kr–C": 3.11, "Molière": 3.53}, "formulas'_errors_in_%_of_r²SCAN's_area": {"ZBL": -3.4, "Kr–C": -10.7, "Molière": 1.4}, "nuclear_stopping": {"Nb on Te": {"energy_in_the_laboratory_eV": 518, "eV_Å²": {"r²SCAN": 880.0, "ZBL": 851.0}}, "Te on Nb": {"energy_in_the_laboratory_eV": 712, "eV_Å²": {"r²SCAN": 1210.0, "ZBL": 1170.0}}}}, {"energy_eV": 1000, "area_Å²": {"r²SCAN": 1.9, "LDA": 1.89, "PBE0": 1.9, "ωB97M-V": 1.9, "Hartree–Fock": 1.91, "MP2": 1.9, "CCSD(T)": 1.9, "ZBL": 1.86, "Kr–C": 1.75, "Molière": 2.06}, "formulas'_errors_in_%_of_r²SCAN's_area": {"ZBL": -1.9, "Kr–C": -8.0, "Molière": 8.2}, "nuclear_stopping": {"Nb on Te": {"energy_in_the_laboratory_eV": 1728, "eV_Å²": {"r²SCAN": 1600.0, "ZBL": 1570.0}}, "Te on Nb": {"energy_in_the_laboratory_eV": 2373, "eV_Å²": {"r²SCAN": 2200.0, "ZBL": 2160.0}}}}, {"energy_eV": 3000, "area_Å²": {"r²SCAN": 1.03, "LDA": 1.02, "PBE0": 1.03, "ωB97M-V": 1.03, "Hartree–Fock": 1.03, "MP2": 1.03, "CCSD(T)": 1.03, "ZBL": 1.0, "Kr–C": 0.945, "Molière": 1.12}, "formulas'_errors_in_%_of_r²SCAN's_area": {"ZBL": -2.5, "Kr–C": -7.9, "Molière": 9.0}, "nuclear_stopping": {"Nb on Te": {"energy_in_the_laboratory_eV": 5184, "eV_Å²": {"r²SCAN": 2590.0, "ZBL": 2530.0}}, "Te on Nb": {"energy_in_the_laboratory_eV": 7120, "eV_Å²": {"r²SCAN": 3560.0, "ZBL": 3480.0}}}}]}, "electronic_states": {"about": "In r²SCAN. The screening is the energy as a share of the bare nuclei's repulsion. The spin is the excess of electrons with one spin over those with the other, or 2S. Where S² is well over S(S + 1), the determinant mixes several spin states, and its spin needn't be the true ground state's. Other methods' spins are given where their lowest configuration's differs. A dipole is positive if the second atom's end is. The next configuration's energy is over the lowest's, and is given only where one that was run lies within 1 eV. It has to differ in its numbers of σ, π, δ or φ electrons, or of doubly filled orbitals.", "values": [{"distance_Å": 0.35, "screening": 0.0953, "electrons": "35 σ, 38 π, 16 δ, 4 φ", "spin": 3, "S²": 3.76, "highest_filled_level_eV": -4.99, "dipole_D": -2.26, "starts_tried": 15}, {"distance_Å": 0.4, "screening": 0.0747, "electrons": "36 σ, 37 π, 16 δ, 4 φ", "spin": 1, "S²": 0.76, "highest_filled_level_eV": -3.82, "dipole_D": -1.42, "starts_tried": 16}, {"distance_Å": 0.45, "screening": 0.0602, "electrons": "36 σ, 37 π, 16 δ, 4 φ", "spin": 1, "S²": 0.77, "highest_filled_level_eV": -3.85, "dipole_D": -2.47, "spin_in_other_methods": {"Hartree–Fock": 3}, "next_configuration_eV": 0.73, "starts_tried": 19}, {"distance_Å": 0.5, "screening": 0.0498, "electrons": "36 σ, 38 π, 17 δ, 2 φ", "spin": 7, "S²": 15.77, "highest_filled_level_eV": -4.74, "dipole_D": -3.9, "starts_tried": 23}, {"distance_Å": 0.6, "screening": 0.0345, "electrons": "37 σ, 40 π, 16 δ", "spin": 1, "S²": 0.75, "highest_filled_level_eV": -3.49, "dipole_D": 0.42, "next_configuration_eV": 0.1, "starts_tried": 13}, {"distance_Å": 0.7, "screening": 0.0234, "electrons": "37 σ, 40 π, 16 δ", "spin": 1, "S²": 0.75, "highest_filled_level_eV": -3.55, "dipole_D": 0.3, "starts_tried": 10}, {"distance_Å": 0.8, "screening": 0.016, "electrons": "37 σ, 40 π, 16 δ", "spin": 1, "S²": 0.75, "highest_filled_level_eV": -3.61, "dipole_D": 0.28, "starts_tried": 7}, {"distance_Å": 0.9, "screening": 0.0113, "electrons": "37 σ, 40 π, 16 δ", "spin": 1, "S²": 0.75, "highest_filled_level_eV": -3.65, "dipole_D": 0.52, "starts_tried": 6}, {"distance_Å": 1.0, "screening": 0.00826, "electrons": "37 σ, 40 π, 16 δ", "spin": 1, "S²": 0.75, "highest_filled_level_eV": -3.66, "dipole_D": 0.73, "starts_tried": 6}, {"distance_Å": 1.1, "screening": 0.0061, "electrons": "37 σ, 40 π, 16 δ", "spin": 1, "S²": 0.75, "highest_filled_level_eV": -3.68, "dipole_D": 0.79, "next_configuration_eV": 0.89, "starts_tried": 14}, {"distance_Å": 1.2, "screening": 0.0045, "electrons": "37 σ, 40 π, 16 δ", "spin": 1, "S²": 0.75, "highest_filled_level_eV": -3.78, "dipole_D": 0.51, "next_configuration_eV": 0.85, "starts_tried": 34}, {"distance_Å": 1.3, "screening": 0.00331, "electrons": "38 σ, 40 π, 15 δ", "spin": 1, "S²": 0.86, "highest_filled_level_eV": -3.69, "dipole_D": 1.19, "spin_in_other_methods": {"Hartree–Fock": 5}, "next_configuration_eV": 0.02, "starts_tried": 40}, {"distance_Å": 1.4, "screening": 0.00241, "electrons": "38 σ, 40 π, 15 δ", "spin": 3, "S²": 3.77, "highest_filled_level_eV": -3.53, "dipole_D": 0.93, "spin_in_other_methods": {"LDA": 1, "ωB97M-V": 1, "Hartree–Fock": 5, "CCSD(T)": 1}, "next_configuration_eV": 0.11, "starts_tried": 41}, {"distance_Å": 1.5, "screening": 0.0017, "electrons": "39 σ, 40 π, 14 δ", "spin": 3, "S²": 3.78, "highest_filled_level_eV": -3.73, "dipole_D": 0.3, "spin_in_other_methods": {"Hartree–Fock": 5}, "next_configuration_eV": 0.15, "starts_tried": 36}, {"distance_Å": 1.6, "screening": 0.00115, "electrons": "39 σ, 40 π, 14 δ", "spin": 3, "S²": 3.77, "highest_filled_level_eV": -3.95, "dipole_D": -1.09, "spin_in_other_methods": {"Hartree–Fock": 5}, "next_configuration_eV": 0.79, "starts_tried": 26}, {"distance_Å": 1.8, "screening": 0.00042, "electrons": "39 σ, 40 π, 14 δ", "spin": 3, "S²": 3.78, "highest_filled_level_eV": -4.11, "dipole_D": -2.32, "next_configuration_eV": 0.75, "starts_tried": 26}, {"distance_Å": 2.0, "screening": 1.2e-05, "electrons": "39 σ, 40 π, 14 δ", "spin": 3, "S²": 3.8, "highest_filled_level_eV": -4.07, "dipole_D": -3.09, "next_configuration_eV": 0.31, "starts_tried": 36}, {"distance_Å": 2.2, "screening": -0.0002, "electrons": "39 σ, 40 π, 14 δ", "spin": 3, "S²": 3.84, "highest_filled_level_eV": -4.24, "dipole_D": -3.78, "next_configuration_eV": 0.79, "starts_tried": 26}, {"distance_Å": 2.4, "screening": -0.000294, "electrons": "39 σ, 40 π, 14 δ", "spin": 3, "S²": 3.92, "highest_filled_level_eV": -4.47, "dipole_D": -4.42, "next_configuration_eV": 0.67, "starts_tried": 26}]}, "convergence_with_the_basis": [{"distance_Å": 0.5, "r²SCAN_eV": {"double_zeta": 3081.5, "triple_zeta": 3055.0, "quadruple_zeta": 3041.6}, "triple_over_quadruple_in_%": 0.4}, {"distance_Å": 1.0, "r²SCAN_eV": {"double_zeta": 256.2, "triple_zeta": 253.4, "quadruple_zeta": 252.1}, "triple_over_quadruple_in_%": 0.5}, {"distance_Å": 1.5, "r²SCAN_eV": {"double_zeta": 35.14, "triple_zeta": 34.84, "quadruple_zeta": 34.65}, "triple_over_quadruple_in_%": 0.5}, {"distance_Å": 1.8, "r²SCAN_eV": {"double_zeta": 7.258, "triple_zeta": 7.159, "quadruple_zeta": 7.112}, "triple_over_quadruple_in_%": 0.7}], "against_VASP": {"about": "How close VASP's PAW files can come. These are other runs than those above: r²SCAN without spin and with Fermi smearing of 0.3 eV, for the pair and its atoms, so that both codes treat spin and occupations alike. The values are free energies. VASP had its PBE-made files, a cubic box of 11 Å and the stated cutoff. Its error is against PySCF with all electrons, and includes those of its frozen cores, its overlapping spheres, its cutoff and its box, and that of PySCF's basis. The box's reached 3.5% in tests with Cs, at 3 eV. VASP's error is given as a percentage only where the all-electron repulsion is over 3 eV. A null is a run that didn't converge or finish, as VASP's may not where its spheres overlap far.", "values": [{"distance_Å": 1.0, "all_electrons_eV": 251.4, "VASP_eV": {"Nb_pv and Te at 400 eV": 91.41, "Nb_sv and Te at 400 eV": 151.0, "Nb_sv_GW and Te_sv_GW at 900 eV": 268.0}, "error_in_%": {"Nb_pv and Te at 400 eV": -63.6, "Nb_sv and Te at 400 eV": -39.9, "Nb_sv_GW and Te_sv_GW at 900 eV": 6.6}}, {"distance_Å": 1.1, "all_electrons_eV": 168.0, "VASP_eV": {"Nb_pv and Te at 400 eV": 69.12, "Nb_sv and Te at 400 eV": 114.5, "Nb_sv_GW and Te_sv_GW at 900 eV": 173.5}, "error_in_%": {"Nb_pv and Te at 400 eV": -58.9, "Nb_sv and Te at 400 eV": -31.9, "Nb_sv_GW and Te_sv_GW at 900 eV": 3.2}}, {"distance_Å": 1.2, "all_electrons_eV": 112.9, "VASP_eV": {"Nb_pv and Te at 400 eV": 53.76, "Nb_sv and Te at 400 eV": 87.18, "Nb_sv_GW and Te_sv_GW at 900 eV": 114.8}, "error_in_%": {"Nb_pv and Te at 400 eV": -52.4, "Nb_sv and Te at 400 eV": -22.8, "Nb_sv_GW and Te_sv_GW at 900 eV": 1.7}}, {"distance_Å": 1.3, "all_electrons_eV": 75.87, "VASP_eV": {"Nb_pv and Te at 400 eV": 42.32, "Nb_sv and Te at 400 eV": 64.72, "Nb_sv_GW and Te_sv_GW at 900 eV": 76.8}, "error_in_%": {"Nb_pv and Te at 400 eV": -44.2, "Nb_sv and Te at 400 eV": -14.7, "Nb_sv_GW and Te_sv_GW at 900 eV": 1.2}}, {"distance_Å": 1.4, "all_electrons_eV": 50.83, "VASP_eV": {"Nb_pv and Te at 400 eV": 33.2, "Nb_sv and Te at 400 eV": 46.28, "Nb_sv_GW and Te_sv_GW at 900 eV": 51.24}, "error_in_%": {"Nb_pv and Te at 400 eV": -34.7, "Nb_sv and Te at 400 eV": -9.0, "Nb_sv_GW and Te_sv_GW at 900 eV": 0.8}}, {"distance_Å": 1.5, "all_electrons_eV": 33.42, "VASP_eV": {"Nb_pv and Te at 400 eV": 25.3, "Nb_sv and Te at 400 eV": 31.72, "Nb_sv_GW and Te_sv_GW at 900 eV": 33.51}, "error_in_%": {"Nb_pv and Te at 400 eV": -24.3, "Nb_sv and Te at 400 eV": -5.1, "Nb_sv_GW and Te_sv_GW at 900 eV": 0.3}}, {"distance_Å": 1.6, "all_electrons_eV": 20.87, "VASP_eV": {"Nb_pv and Te at 400 eV": 17.85, "Nb_sv and Te at 400 eV": 20.4, "Nb_sv_GW and Te_sv_GW at 900 eV": 20.84}, "error_in_%": {"Nb_pv and Te at 400 eV": -14.5, "Nb_sv and Te at 400 eV": -2.3, "Nb_sv_GW and Te_sv_GW at 900 eV": -0.2}}, {"distance_Å": 1.8, "all_electrons_eV": 5.815, "VASP_eV": {"Nb_pv and Te at 400 eV": 5.74, "Nb_sv and Te at 400 eV": 5.757, "Nb_sv_GW and Te_sv_GW at 900 eV": 5.758}, "error_in_%": {"Nb_pv and Te at 400 eV": -1.3, "Nb_sv and Te at 400 eV": -1.0, "Nb_sv_GW and Te_sv_GW at 900 eV": -1.0}}, {"distance_Å": 2.0, "all_electrons_eV": -1.092, "VASP_eV": {"Nb_pv and Te at 400 eV": -1.005, "Nb_sv and Te at 400 eV": -1.173, "Nb_sv_GW and Te_sv_GW at 900 eV": -1.123}}, {"distance_Å": 2.2, "all_electrons_eV": -3.928, "VASP_eV": {"Nb_pv and Te at 400 eV": -3.898, "Nb_sv and Te at 400 eV": -3.985, "Nb_sv_GW and Te_sv_GW at 900 eV": -3.942}}, {"distance_Å": 2.4, "all_electrons_eV": -4.758, "VASP_eV": {"Nb_pv and Te at 400 eV": -4.739, "Nb_sv and Te at 400 eV": -4.786, "Nb_sv_GW and Te_sv_GW at 900 eV": -4.762}}]}, "run_times": ["a free atom's levels in PySCF, in r²SCAN and then Hartree–Fock, to choose its frozen core, 2 runs (1 atoms): 5 to 13 s each on 16 vCPUs (AMD EPYC).", "all-electron runs of a free atom in PySCF: a search of its configurations in r²SCAN, and then LDA, PBE0, ωB97M-V, Hartree–Fock, MP2 and CCSD(T), 2 runs (1 atoms): 67 to 170 s each on 16 vCPUs (AMD EPYC).", "all-electron runs of the pair at each distance in PySCF: a search of its configurations in r²SCAN, and then LDA, PBE0, ωB97M-V, Hartree–Fock, MP2 and CCSD(T) (2 atoms): 7,214 s on 32 vCPUs (AMD EPYC).", "a search of the pair's configurations, in all-electron Hartree–Fock in PySCF (2 atoms): 3,189 s on 16 vCPUs (AMD EPYC).", "all-electron runs of a free atom in PySCF, from each high-spin filling of its s and d orbitals: r²SCAN, LDA, PBE0, ωB97M-V, Hartree–Fock, MP2 and CCSD(T) (1 atoms): 182 s on 16 vCPUs (AMD EPYC).", "all-electron r²SCAN single points without spin in PySCF, of the pair and its atoms (2 atoms): 193 s on 16 vCPUs (AMD EPYC)."]}